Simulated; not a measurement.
{"formula": "AgZn2AlTe4", "space_group": "I-42m", "property": "shifts of the vibrations at Γ with pressure", "method": {"name": "harmonic modes at Γ, from force constants by displacements in r²SCAN+rVV10, in cells with 2% less and more volume, with the shape and atoms relaxed", "program": "The DFT code, with our own scripts for the modes and their slopes", "known_error": "In our tests on 14 insulators without moments, half of 62 measured slopes, all under 10 cm⁻¹ per GPa, were met within 0.4, and nine in ten within 1.1."}, "notes": ["A Grüneisen parameter is −d ln ν/d ln V, and a slope is that times the frequency over the bulk modulus, both at zero pressure and 0 K.", "Under 50 cm⁻¹ neither a Grüneisen parameter nor a slope counts as a value, since a small error in the forces can change them much.", "In our tests, two codes' Grüneisen parameters differed by up to 0.15 for lines above 170 cm⁻¹, and mostly by up to 0.4 for those from 90 to 150, and none under 90 was compared. For a line near 90 cm⁻¹ that pressure softens fast, they were −5.9 and −4.4.", "Polar modes are taken at their transverse frequencies.", "The values leave out spin–orbit coupling.", "The remaining notes are on the crystal's structure and ground state.", "r²SCAN+rVV10 puts Cu's and Ag's filled d levels too high, so such a compound's gap is typically 0.6 to 1.1 eV too narrow, and can close.", "With spin–orbit coupling a gap in r²SCAN+rVV10 is usually too narrow, so it needn't be nearer the real one than the gap without."], "values": {"highest_mode_slope_cm-1_per_GPa": 8.1, "highest_mode_gruneisen_parameter": 1.32, "least_gruneisen_parameter_of_modes_from_50_cm-1": -0.6, "modes": [{"frequency_cm-1": 42, "symmetry": "E", "allowed_in": "Raman and infrared", "gruneisen_parameter": null, "slope_cm-1_per_GPa": null, "kinetic_energy_and_motion": "Te 46%, Ag 35%, Zn 19%"}, {"frequency_cm-1": 63, "symmetry": "B2", "allowed_in": "Raman and infrared", "gruneisen_parameter": 0.3, "slope_cm-1_per_GPa": 0.3, "kinetic_energy_and_motion": "Ag 53%, Te 39%"}, {"frequency_cm-1": 64, "symmetry": "B1", "allowed_in": "Raman", "gruneisen_parameter": -0.5, "slope_cm-1_per_GPa": -0.6, "kinetic_energy_and_motion": "Zn 57%, Te 43%"}, {"frequency_cm-1": 77, "symmetry": "E", "allowed_in": "Raman and infrared", "gruneisen_parameter": -0.6, "slope_cm-1_per_GPa": -0.9, "kinetic_energy_and_motion": "Te 65%, Zn 26%"}, {"frequency_cm-1": 128, "symmetry": "A2", "allowed_in": "neither Raman nor infrared", "gruneisen_parameter": 1.5, "slope_cm-1_per_GPa": 3.8, "kinetic_energy_and_motion": "Te 100%"}, {"frequency_cm-1": 130, "symmetry": "E", "allowed_in": "Raman and infrared", "gruneisen_parameter": 2.1, "slope_cm-1_per_GPa": 5.2, "kinetic_energy_and_motion": "Ag 48%, Te 36%"}, {"frequency_cm-1": 131, "symmetry": "A1", "allowed_in": "Raman", "gruneisen_parameter": 1.5, "slope_cm-1_per_GPa": 3.8, "kinetic_energy_and_motion": "Te 100%"}, {"frequency_cm-1": 143, "symmetry": "B2", "allowed_in": "Raman and infrared", "gruneisen_parameter": 1.8, "slope_cm-1_per_GPa": 4.9, "kinetic_energy_and_motion": "Te 64%, Ag 33%"}, {"frequency_cm-1": 148, "symmetry": "A1", "allowed_in": "Raman", "gruneisen_parameter": 1.3, "slope_cm-1_per_GPa": 3.6, "kinetic_energy_and_motion": "Te 100%"}, {"frequency_cm-1": 170, "symmetry": "E", "allowed_in": "Raman and infrared", "gruneisen_parameter": 1.98, "slope_cm-1_per_GPa": 6.6, "kinetic_energy_and_motion": "Zn 65%, Te 33%; stretches Zn–Te"}, {"frequency_cm-1": 174, "symmetry": "B2", "allowed_in": "Raman and infrared", "gruneisen_parameter": 1.48, "slope_cm-1_per_GPa": 5.0, "kinetic_energy_and_motion": "Zn 79%, Te 21%; stretches Zn–Te"}, {"frequency_cm-1": 174, "symmetry": "B1", "allowed_in": "Raman", "gruneisen_parameter": 2.13, "slope_cm-1_per_GPa": 7.2, "kinetic_energy_and_motion": "Te 57%, Zn 43%; stretches Zn–Te"}, {"frequency_cm-1": 175, "symmetry": "E", "allowed_in": "Raman and infrared", "gruneisen_parameter": 2.13, "slope_cm-1_per_GPa": 7.2, "kinetic_energy_and_motion": "Zn 58%, Te 42%; stretches Zn–Te"}, {"frequency_cm-1": 306, "symmetry": "E", "allowed_in": "Raman and infrared", "gruneisen_parameter": 1.24, "slope_cm-1_per_GPa": 7.4, "kinetic_energy_and_motion": "Al 88%; stretches Al–Te"}, {"frequency_cm-1": 316, "symmetry": "B2", "allowed_in": "Raman and infrared", "gruneisen_parameter": 1.32, "slope_cm-1_per_GPa": 8.1, "kinetic_energy_and_motion": "Al 88%; stretches Al–Te"}], "bulk_modulus_GPa": 51, "percent_change_of_axes_for_1_percent_of_volume": {"a": 0.34, "c": 0.32}}, "structure": {"cell": {"a": 6.202, "c": 12.129}, "sites": [["Ag", "2a", 0, 0, 0], ["Zn", "4d", 0, 0.5, 0.25], ["Al", "2b", 0, 0, 0.5], ["Te", "8i", 0.2406, 0.2406, 0.3719]], "relaxed_in": "r²SCAN+rVV10", "starting_structure": "a calculated one, made by putting other elements into a structure from the Materials Project or the Crystallography Open Database and relaxing it with the learned potential PET-OMat"}, "ground_state": {"method": "r²SCAN+rVV10", "program": "dft", "energy_above_hull_meV_per_atom": 5, "magnetic_order": "none"}, "notes_on_the_results": {"notes": ["A separate calculation of its harmonic spectrum, by frozen waves, found no imaginary mode at its own wavevectors."]}, "run_times": {"this_property": ["r²SCAN+rVV10 relaxation in a fixed cell, 5 runs (8 atoms, 200 k-points): from 9 s (1 step) to 15 s (3 steps) on 16 vCPUs, summing to 57 s.", "r²SCAN+rVV10 finite-difference Γ-point phonons with their ground state, 3 runs (8 atoms, 75 k-points): 39 to 43 s each on 16 vCPUs (AMD EPYC), summing to 2.1 min.", "Together these used 48 vCPU-minutes."]}}